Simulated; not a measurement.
{"material": "amorphous Fe₇₉B₁₄W₇", "nominal_atomic_percent": {"B": 14.0, "Fe": 79.0, "W": 7.0}, "how_its_cells_were_made": "The learned potential PET-OMat-S 1.0 cooled 4 melts of about 100 atoms (starting temperature 2300 to 2600 K) at 64 to 71 K/ps, with its pressure corrected to DFT's, to 45% of their starting temperature, and then to 300 K in a few ps. VASP, in r²SCAN at one k-point, with collinear spin from a ferromagnetic start, then relaxed each glass's atoms and volume at 0 K. So fast a quench leaves more disorder than a real glass has, and the composition may really crystallise or unmix.", "cell": "Number 1 of 4. One cell's values scatter about the glass's.", "atoms_in_the_cell": {"B": 14, "Fe": 79, "W": 7}, "structure": {"method": "A learned potential's quench, relaxed in r²SCAN by VASP.", "cubic_cell_side_angstrom": 10.394, "positions_angstrom": {"B": [[3.69, 3.39, 10.15], [2.77, 3.23, 6.72], [5.52, 6.82, 7.14], [1.48, 8.4, 3.16], [8.65, 2.1, 5.92], [3.65, 1.41, 2.28], [8.41, 9.51, 4.74], [9.36, 1.9, 2.28], [9.48, 10.11, 7.78], [1.11, 5.05, 8.97], [3.1, 4.85, 3.76], [6.15, 1.28, 5.17], [2.53, 8.53, 8.09], [0.98, 1.39, 4.57]], "Fe": [[1.9, 2.73, 8.55], [4.33, 10.38, 0.14], [1.83, 5.07, 2.24], [7.14, 6.7, 8.49], [9.96, 6.32, 5.54], [8.34, 6.56, 1.89], [0.58, 0.84, 8.89], [9.89, 0.39, 5.67], [2.12, 6.82, 9.32], [7.14, 3.41, 5.05], [8.21, 4.93, 0.02], [6.16, 9.54, 4.45], [8.88, 1.72, 7.99], [5.36, 10.19, 2.27], [5.85, 4.28, 1.41], [2.15, 9.23, 10.09], [9.71, 2.66, 4.21], [8.87, 10.31, 9.96], [3.75, 8.52, 3.39], [8.08, 9.26, 2.61], [8.79, 4.98, 4.02], [1.85, 9.88, 4.55], [0.33, 0.45, 0.87], [4.78, 6.39, 9.07], [9.99, 3.72, 8.7], [6.08, 7.85, 2.62], [5.21, 2.07, 0.68], [5.06, 4.27, 4.13], [0.1, 6.57, 3.04], [6.68, 5.59, 3.27], [5.41, 4.73, 6.97], [9.05, 8.31, 6.67], [8.66, 7.6, 10.17], [7.75, 3.26, 2.42], [5.19, 0.33, 6.79], [4.38, 2.27, 8.47], [9.75, 2.5, 0.28], [7.89, 1.08, 3.98], [6.67, 2.35, 7.22], [2.61, 1.16, 6.37], [7.9, 7.49, 4.33], [7.62, 9.23, 8.34], [0.61, 2.5, 6.41], [0.07, 8.55, 8.9], [4.17, 0.51, 4.37], [10.27, 8.49, 4.5], [6.19, 6.47, 0.57], [5.67, 4.25, 9.43], [5.6, 2.1, 3.23], [6.27, 0.7, 9.06], [3.18, 0.19, 8.4], [1.25, 4.93, 6.95], [7.63, 0.23, 6.39], [2.12, 7.33, 1.53], [3.29, 4.89, 5.74], [0.14, 5.99, 0.27], [4.72, 2.6, 5.89], [4.22, 8.03, 0.82], [10.15, 0.17, 3.21], [6.53, 8.41, 6.44], [2.6, 1.6, 0.24], [3.25, 4.62, 8.44], [7.6, 0.99, 1.38], [0.89, 4.54, 4.48], [9.28, 4.09, 6.31], [9.96, 4.21, 2.04], [4.25, 6.14, 2.56], [3.61, 5.44, 0.42], [2.21, 6.8, 4.44], [7.68, 4.37, 8.04], [1.2, 7.43, 6.79], [3.45, 6.71, 7.13], [1.11, 9.73, 7.02], [7.42, 2.6, 9.88], [2.43, 10.01, 2.05], [3.62, 3.5, 1.94], [1.59, 3.89, 0.21], [9.67, 6.17, 8.15], [7.5, 5.92, 6.11]], "W": [[2.84, 2.65, 4.3], [1.27, 2.22, 2.36], [3.62, 8.93, 6.05], [10.3, 8.56, 1.47], [6.64, 9.01, 0.34], [4.95, 8.68, 8.55], [5.07, 6.87, 4.94]]}}, "density": {"method": "The volume that VASP's r²SCAN gave after the learned potential's quench.", "known_error": "Against 31 measured amorphous metals it was 3% high on average, and its root-mean-square error in a change was 9%.", "g_per_cm3": 8.65}}